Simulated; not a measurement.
{"step": "SiICH2CHCH2* → SiCH2CHCH2* + I*", "face": "CoSi₂(110)", "about": "Part of a network of reactions for the thermal atomic layer deposition of CoSi2 on itself. The slab was cut from the crystal at rev-vdW-DF2's lattice (a = 5.349 Å), and is 7.6 Å thick, with its lowest 60% of atoms held and Co and Si outermost. In rev-vdW-DF2 its surface energy is 16% above that of the lowest face that was tried, (111), at chemical potentials midway between those of the film's equilibria with its two neighbouring solids. In rev-vdW-DF2's tests of this slab with Cl, CO and an adatom, a finer k-mesh than the energies' moved an energy of adsorption by up to 0.03 eV (1.8%), a wider cell (where the site was the same) by 0.02 eV (1.3%), and more held layers by 0.03 eV (1.8%), where the percentages are of those energies' mean size.", "method": "Plane-wave PAW DFT in our DFT code. rev-vdW-DF2 made the structures and vibrations, from starts that learned potentials proposed, and r²SCAN+rVV10, optB88-vdW and RPBE are single points on those structures. optB88-vdW is close kin to rev-vdW-DF2, so their agreement shows little, and RPBE has no dispersion, so it binds large fragments too weakly. A star marks what is adsorbed. Each fragment is alone in its cell on a clean face, where a film that grows is crowded and rough. Energies are electronic, with no zero-point energy unless they say so. The slab is Co30Si60, with its lowest 54 atoms held, in a cell of 1.21 nm² by 25 Å, with a dipole correction. Its k-mesh is 2×2 shifted for structures and 3×3 shifted for energies, which are extrapolated from a Gaussian smearing of 0.2 eV. Each energy had a search for lower electronic states. rev-vdW-DF2's also tested for a magnet, and the other methods have spin only where it found one. Wavenumbers are with the slab held still, so by the reduced mass the stretch of a bond to one of its atoms is too low, by up to about half where that atom is much the lighter. Reactants and products are each at their lowest found, and apart, from runs that aren't among those timed here. Atoms count as bonded within 1.22 times the sum of their covalent radii plus 0.1 Å, and hollows of different stacking aren't told apart.", "search": "The learned potential PET-MAD began 18 scans and 40 guesses with the bonds half made, and refined the lowest, which it also tried at 24 other places. Another learned potential climbed from 32 copies of the lowest tops. DFT tried 4 of the lowest paths, and a lower one may exist. Moves between sites and conformers are taken to be faster than the step. One calculator jumped between all these structures, which is the likely cause of any warning on its trajectory's energy.", "known_errors": ["Against 15 barriers of small molecules on Ru, Rh, Ir and NiAl, derived from measurements (three are those of functionals that match molecular beams, one of them RPBE), the mean absolute error was 0.41 eV (46% of the mean size) in rev-vdW-DF2, 0.50 (55%) in r²SCAN+rVV10, 0.35 (39%) in optB88-vdW and 0.16 (18%) in RPBE. On average rev-vdW-DF2 put the 7 from the gas 0.56 eV (77%) too low, the 5 splittings on the surface 0.29 eV (31%) too low and the 3 recombinations 0.28 eV (22%) too high. In rev-vdW-DF2, 29 differences between them of over 0.2 eV (0.87 on average) were 58% off, and 86% had the right sign. So rev-vdW-DF2 missed our pass mark (0.2 eV and 25%, with differences under 50% off and 85% right in sign). RPBE met it. Trends between faces are barely tested. No measured case had a halogen, a precursor or a large ligand, or was on Mo or a silicide.", "A random 162 steps were searched again on PET-MAD alone, about three times as hard and from another seed. In rev-vdW-DF2 its top was over 0.1 eV lower (about 14% of a typical barrier) in 24, and that much higher in 11. Only 10 of the lower ones were converged saddles that lead to the products, and those were at most 0.5 eV lower.", "As a test of the program alone, VASP made r²SCAN+rVV10 single points on the same structures for 1099 steps of smaller fragments without spin. Its barriers differed from our DFT code's by a mean 0.004 eV (0.6% of their mean size), and by at most 0.03."], "outcome": "The top is a saddle that was converged on DFT's forces, with a negative curvature along its mode. DFT relaxations from its two sides gave the structures before and after it. Those could stop at 0.05 eV/Å, so either may be a shelf and no true minimum.", "top_above_the_reactants_eV": {"rev-vdW-DF2": 0.49, "r²SCAN+rVV10": 0.42, "optB88-vdW": 0.62, "RPBE": 0.83, "range": "0.41 eV, 69% of their mean size (0.20 eV without RPBE)"}, "reaction_energy_eV": {"rev-vdW-DF2": -0.11, "r²SCAN+rVV10": -0.33, "optB88-vdW": 0.15, "RPBE": -0.16, "range": "0.48 eV, 256% of their mean size (0.48 eV without RPBE)", "signs": "differ"}, "rates": {"about": "By transition-state theory, at kT/h over the highest in free energy of the top and the two sides, with no tunnelling, diffusion or count of equivalent paths. Where two fragments meet, a constant is per site, and is to be multiplied by both coverages. The adsorbate's atoms vibrate harmonically on a rigid slab, with imaginary modes and those under 50 cm⁻¹ raised to that, which understates the entropy of what is loosely bound.", "°C": [200, 300, 400], "forward": {"rev-vdW-DF2_zero_point_change_to_the_top_eV": -0.02, "rev-vdW-DF2_prefactor_over_the_top_at_300_°C_per_s": "2.0e+12", "log10_rate_constant_per_s": {"rev-vdW-DF2": [7.3, 8.2, 8.8], "r²SCAN+rVV10": [8.1, 8.8, 9.4], "optB88-vdW": [6.0, 7.1, 7.9], "RPBE": [3.6, 5.2, 6.2], "range": [4.5, 3.6, 3.2], "range_without_RPBE": [2.1, 1.7, 1.5]}}, "backward": {"rev-vdW-DF2_zero_point_change_to_the_top_eV": -0.01, "rev-vdW-DF2_prefactor_over_the_top_at_300_°C_per_s": "2.2e+11", "log10_rate_constant_per_s": {"rev-vdW-DF2": [5.1, 6.2, 6.9], "r²SCAN+rVV10": [3.6, 4.9, 5.8], "optB88-vdW": [6.6, 7.4, 7.9], "RPBE": [1.0, 2.7, 4.0], "range": [5.6, 4.7, 3.9], "range_without_RPBE": [3.0, 2.5, 2.1]}}}, "in_rev-vdW-DF2": {"apart": {"SiICH2CHCH2*": "C to 1 Si (×2); Si to 1 Co and 1 Si", "SiCH2CHCH2*": "C to 1 Co (×2); Si to 2 Co and 4 Si", "I*": "I to 1 Co and 1 Si"}, "along_the_path": {"before": {"eV_against_the_top_on_the_structures_mesh": -0.18, "parting_Si9–I10_Å": 2.69, "bonded": "C to 1 Si (×2); Si to 1 Co and 1 Si; I to 1 Co"}, "top": {"eV_against_the_top_on_the_structures_mesh": 0.0, "parting_Si9–I10_Å": 3.62, "bonded": "C to 1 Si (×2); Si to 1 Co and 2 Si; I to 1 Co and 1 Si"}, "after": {"eV_against_the_top_on_the_structures_mesh": -0.09, "parting_Si9–I10_Å": 4.3, "bonded": "C to 1 Si (×2); Si to 1 Co and 2 Si; I to 1 Co and 1 Si"}}, "at_the_top": {"bonds_to_the_slab_Å": {"C1–Si(s)": [1.94], "C4–Si(s)": [1.96], "Si9–Co(s)": [2.16], "Si9–Si(s)": [2.39, 2.8], "I10–Co(s)": [2.59], "I10–Si(s)": [3.13]}, "own_bonds_Å": {"C1–C4": 1.53, "C4–C6": 1.54, "C6–Si9": 1.91}, "bader_charge_e": -1.19, "bader_charges_e": {"C1": -0.62, "C4": -0.56, "C6": -0.67, "Si9": 0.87, "I10": -0.3}, "work_function_eV": {"clean": 5.09, "with_it": 4.7}, "d_band_centre_of_the_bonded_atoms_when_clean_eV": -1.17, "largest_move_of_a_slab_atom_Å": 0.25, "wavenumbers_cm-1": "31i 35 110 129 155 208 243 252 289 439 459 563 643 696 740 865 976 997 1037 1062 1150 1160 1226 1363 1380 2880 2897 2901 2949 2973", "structure_Å": "C1 0.00 0.00 1.63; H2 0.61 -0.90 1.43; H3 -0.64 -0.22 2.51; C4 0.90 1.22 1.83; H5 1.78 0.98 2.46; C6 0.10 2.36 2.48; H7 0.64 3.32 2.49; H8 -0.11 2.09 3.54; Si9 -1.60 2.58 1.65; I10 -3.13 5.78 2.38; Si(s) -1.06 0.35 0.05; Si(s) 1.64 1.53 0.04; Co(s) -2.88 1.82 0.08; Si(s) -2.24 4.07 -0.10; Co(s) -4.13 5.33 0.03"}}, "doubts": ["Some of these results are doubtful; see the notes after them."], "notes_on_the_results": {"doubts": ["SiICH2CHCH2* moves an atom of the slab by 0.83 Å, so it doesn't simply lie on the face as that was cut."]}, "run_times": ["a search for a fragment's poses with the learned potential PET-MAD (100 atoms): 874 s on 16 vCPUs (AMD EPYC).", "a search for a step's saddles with the learned potential PET-MAD (100 atoms): 1,048 s on 16 vCPUs (Intel Xeon).", "rev-vdW-DF2 search for a saddle and its ends in our DFT code, with the learned potential PET-MAD choosing the steps, 2 runs (100 atoms): 303 to 1,517 s each on 16 vCPUs (AMD EPYC, Intel Xeon).", "rev-vdW-DF2 relaxation of a slab in our DFT code (90 atoms): 25 s on 16 vCPUs (AMD EPYC).", "rev-vdW-DF2 single point on a slab in our DFT code, with a search for lower electronic states, 3 runs (90 to 100 atoms): 59 to 1,181 s each on 16 vCPUs (AMD EPYC, Intel Xeon).", "r²SCAN+rVV10 single point on a slab in our DFT code, with a search for lower electronic states, 2 runs (90 to 100 atoms): 132 to 387 s each on 16 vCPUs (AMD EPYC, Intel Xeon).", "optB88-vdW single point on a slab in our DFT code, with a search for lower electronic states, 2 runs (90 to 100 atoms): 149 to 154 s each on 16 vCPUs (Intel Xeon).", "RPBE single point on a slab in our DFT code, with a search for lower electronic states, 2 runs (90 to 100 atoms): 38 to 81 s each on 16 vCPUs (AMD EPYC, Intel Xeon).", "searches for saddles and their ends with a learned potential, and not DFT (100 atoms): 31 s on one shared H100.", "rev-vdW-DF2 force constants of an adsorbate by finite differences in our DFT code, 2 runs (100 atoms): 409 to 610 s each on 16 vCPUs (AMD EPYC)."]}